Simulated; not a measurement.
{"formula": "VPd3Pt4", "space_group": "I4/mmm", "property": "Bader charges", "method": {"name": "r²SCAN, with Bader's analysis of the density", "program": "our DFT code", "known_error": "In our tests on over 100 crystals, our DFT code's and VASP's mean charges of an element differed by 0.01 e in the median, and by about 0.3 e at most, in perchlorates, where our DFT code's match a calculation with all the electrons."}, "notes": ["Sites are numbered by element in the order of the structure's list, and are given only where an element's atoms differ by 0.05 e or more.", "A Bader charge is not an oxidation state: in a salt it's usually smaller, and in an alloy it also counts how the atoms share the space.", "Our own script averages the atoms' charges, and gives any maximum of the density on a bond between two like atoms of a non-metal or metalloid to those atoms.", "Electrons between the atoms, as in an electride, count as an atom's unless the density has a maximum there.", "The values leave out spin–orbit coupling.", "The remaining notes are on the crystal's structure and ground state.", "r²SCAN can give a metal moments that are too large, or that the real one lacks, and can choose the wrong order."], "caution": "The crystal's structure or ground state is in some doubt; see the notes after the results.", "structure": {"cell": {"a": 3.896, "c": 15.641}, "sites": [["V", "2a", 0, 0, 0], ["Pd", "2b", 0, 0, 0.5], ["Pd", "4e", 0, 0, 0.2517], ["Pt", "8g", 0, 0.5, 0.1196]], "relaxed_in": "r²SCAN", "starting_structure": "a calculated one from the Alexandria database"}, "values": {"mean_charges_e": {"V": 1.44, "Pd": 0.02, "Pt": -0.37}, "charges_of_unlike_sites_e": {"Pd1": -0.1, "Pd2": 0.08}, "mean_basin_volumes_Å3": {"V": 9.0, "Pd": 14.2, "Pt": 16.7}}, "ground_state": {"method": "r²SCAN", "program": "our DFT code", "energy_above_hull_meV_per_atom": 9, "magnetic_order": "antiferromagnetic"}, "notes_on_the_results": {"notes": ["The remaining notes are on the crystal's structure and ground state.", "Another structure of this formula, one built by analogy with a form of Pd₃Pt₄Cu, in space group C2/m, lies 8 meV per atom below the crystal."]}, "run_times": {"this_property": ["Our DFT code, r²SCAN single point with Bader charges (16 atoms, 400 k-points, spin-polarised): 1.9 min on 16 vCPUs (AMD EPYC)."]}}